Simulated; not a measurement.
{"reaction": "BF → B + F", "what": "Loss of F from boron monofluoride as a radical, in the gas", "about": "Each species is calculated as one uncharged molecule in vacuum, in its lowest form found, whatever its form in a real solid, liquid or vapour. Molecules are chosen to fill series, and some have never been made.", "series": ["Loss of F from MF as a radical, in the gas", "Loss of X from BX as a radical, in the gas", "Loss of F from BFₙ as a radical, in the gas"], "method": {"program": "The DFT code, in Gaussian basis sets, with all electrons and scalar relativity (X2C).", "structures": "Shapes, conformers and spins were searched with the learned potential OrbMol-v2. The lowest few of each spin were then relaxed in PBE0-D3(BJ), which also gave the harmonic vibrations. That used x2c-TZVPPall on C and H, and the energies' basis on other atoms.", "energies": "Single points on those structures, each with a search for lower electronic states, in x2c-TZVPPall (quadruple zeta from K on) with added diffuse functions, and with no counterpoise correction. Open shells are unrestricted, and so is a singlet where that lowers it. Each species has the spin that is lowest in ωB97M-V, which is the main method. ωB97M(2) is a double hybrid.", "CCSD(T)": "On restricted Hartree–Fock orbitals, in x2c-TZVPPall, plus MP2's change on going to x2c-QZVPPall with added diffuse functions. Hf to Hg instead have cc-pwCVTZ-PP and cc-pwCVQZ-PP, with core potentials. The valence is correlated, with any shells just under it, and the rest is frozen. It isn't extrapolated to a complete basis.", "thermal_terms": "An ideal gas at 1 bar, of rigid rotors with PBE0-D3(BJ)'s unscaled harmonic vibrations. The entropy of modes under about 100 cm⁻¹ is damped by Grimme's formula. Only one conformer counts, so entropies and free energies of floppy molecules are rough. All the methods share these terms, and the spin–orbit shift.", "charges_and_bond_orders": "Intrinsic charges and spin populations come from the DFT code's own form of intrinsic atomic orbitals, and bond orders are Wiberg–Mayer indices in similar orbitals.", "spin_orbit_coupling": "Only degenerate radicals' first-order lowering is counted, from their PBE0 orbitals, or for a free atom from the DFT code's built-in PBE atom."}, "check_against_measurements": "This reaction counts as unchecked, as the check had too few cases like it. On 36 measured main-group bond enthalpies (nearly all to H, halogens or alkyls, and none of them to Ga or In), ωB97M-V is off by a mean of 10 kJ/mol (3.1%), and passes the marks that were set beforehand.", "check_of_the_search": "Of 139 random reactions that were searched again, with 2.5 times the effort and other random starts, 0 of 263 species and 2 of 32 saddles came out over 4 kJ/mol lower. The largest fall in a barrier was 41 kJ/mol (13%). The reaction enthalpies moved by a mean of 0.1 kJ/mol (0.04%). That leaves out 1 whose repeat hadn't ended.", "products_less_reactants": {"enthalpy_at_298_K_kJ_per_mol": {"ωB97M-V": 764.3, "PBE0-D3(BJ)": 744.1, "r²SCAN-D4": 748.9, "ωB97M(2)": 758.2, "CCSD(T)": 746.6}, "agreement": "The 5 values agree on its sign. They span 20 kJ/mol, or 3% of ωB97M-V's.", "its_parts_kJ_per_mol": {"ωB97M-V electronic energy": 770.4, "spin–orbit shift": -1.8, "PBE0-D3(BJ) zero-point energy": -8.5, "heating to 298 K": 4.1}, "PBE0-D3(BJ)_entropy_at_298_K_J_per_mol_K": 112, "ωB97M-V_Gibbs_energy_at_1_bar_kJ_per_mol": {"298 K": 731, "500 K": 708, "700 K": 684}, "D3(BJ)_dispersion's_part_of_PBE0's_value_kJ_per_mol": 0.7}, "the_broken_bond_in_PBE0-D3(BJ)": {"ligand": "F", "distances_Å": {"B–F": 1.263}, "bond_order": 1.27, "relaxed_force_constant_N_per_m": 820, "ligand's_intrinsic_charge_e": -0.26, "ligand's_Bader_charge_e": -0.9, "electronic_energy_to_part_the_unrelaxed_fragments_kJ_per_mol": 749, "their_relaxation_afterwards_kJ_per_mol": {"the rest": 0, "the ligand": 0}}, "ceilings_on_the_rate": {"method": "A rough ceiling, as no path was searched: the equilibrium constant, times the rate at which the two products would rejoin if every collision of hard spheres 5 Å across did so, and at most kT/h. A barrier to rejoining, a change of spin or the need to line up makes the real rate lower, perhaps by powers of ten. It's the forward rate alone, in the high-pressure limit, so a small molecule at a reactor's pressure can be far slower, and a surface far faster. The rates aren't checked against measurements, and an error of 10 kJ/mol changes one 8-fold at 300 °C. The methods share their entropies, whose error can be tenfold too, and isn't in the spread.", "200 °C": {"log10_of_the_rate_per_s": {"ωB97M-V": -68.3, "PBE0-D3(BJ)": -66.1, "r²SCAN-D4": -66.6, "ωB97M(2)": -67.6, "CCSD(T)": -66.4}, "spread_across_methods_in_powers_of_ten": 2.2, "in_ωB97M-V": {"set_by": "the products' parting", "ΔH_kJ_per_mol": 767, "log10_of_the_prefactor_of_exp(−ΔH/RT)_per_s": 16.3}}, "300 °C": {"log10_of_the_rate_per_s": {"ωB97M-V": -53.6, "PBE0-D3(BJ)": -51.7, "r²SCAN-D4": -52.2, "ωB97M(2)": -53.0, "CCSD(T)": -52.0}, "spread_across_methods_in_powers_of_ten": 1.8, "in_ωB97M-V": {"set_by": "the products' parting", "ΔH_kJ_per_mol": 768, "log10_of_the_prefactor_of_exp(−ΔH/RT)_per_s": 16.4}}, "400 °C": {"log10_of_the_rate_per_s": {"ωB97M-V": -43.2, "PBE0-D3(BJ)": -41.6, "r²SCAN-D4": -42.0, "ωB97M(2)": -42.7, "CCSD(T)": -41.8}, "spread_across_methods_in_powers_of_ten": 1.6, "in_ωB97M-V": {"set_by": "the products' parting", "ΔH_kJ_per_mol": 769, "log10_of_the_prefactor_of_exp(−ΔH/RT)_per_s": 16.4}}}, "species": [{"species": "BF", "name": "boron monofluoride", "formula": "BF", "spin": "singlet", "spins_tried": ["singlet", "triplet"], "starts_relaxed": {"by the learned potential": 14, "by DFT, until clearly higher": 2}, "in_PBE0-D3(BJ)": {"bonds_to_the_centre": [{"ligand": "F", "count": 1, "distances_Å": {"B–F": 1.263}, "bond_order": 1.27, "relaxed_force_constant_N_per_m": 820, "ligand's_intrinsic_charge_e": -0.26}], "centre's_charge_e": {"intrinsic": 0.26, "Bader": 0.9}, "dipole_moment_D": 1.0, "highest_filled_level_eV": -8.03, "orbital_gap_eV": 6.93, "zero_point_energy_kJ_per_mol": 8.5, "entropy_at_298_K_J_per_mol_K": 200, "strongest_harmonic_infrared_bands_[cm⁻¹,km/mol]": [[1421, 161]], "atoms_Å": "B 0.000 0.000 0.000; F -0.044 -1.072 0.667"}}, {"species": "B", "name": "boron atom", "formula": "B", "spin": "doublet", "⟨S²⟩_in_ωB97M-V": 0.751, "spins_tried": ["doublet", "quartet"], "in_PBE0-D3(BJ)": {"centre's_intrinsic_spin_population": 1.0, "dipole_moment_D": 0.0, "highest_filled_level_eV": -5.36, "orbital_gap_eV": 2.91, "zero_point_energy_kJ_per_mol": 0.0, "entropy_at_298_K_J_per_mol_K": 153, "atoms_Å": "B 0.000 0.000 0.000"}}, {"species": "F", "name": "fluorine atom", "formula": "F", "smiles": "[F]", "spin": "doublet", "⟨S²⟩_in_ωB97M-V": 0.752}], "run_times": ["search over shapes, conformers and spins, with the learned potential OrbMol-v2 (2 atoms): 11 s on 4 vCPUs (AMD EPYC).", "PBE0-D3(BJ) relaxations and vibrations, in the DFT code, 3 runs (1 to 2 atoms): 4 to 15 s each on 4 vCPUs (AMD EPYC).", "single points in four functionals, with PBE0's charges and bond orders, in the DFT code, 3 runs (1 to 2 atoms): 3 to 14 s each on 4 vCPUs (AMD EPYC).", "CCSD(T) in a triple-zeta basis, and MP2 in a quadruple-zeta one, in the DFT code, 3 runs (1 to 2 atoms): 4 to 6 s each on 4 vCPUs (AMD EPYC).", "PBE0-D3(BJ) single points of the two unrelaxed fragments, in the DFT code (1 atoms): 5 s on 4 vCPUs (AMD EPYC)."]}